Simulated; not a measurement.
{"formula": "Ca2LaGe4", "space_group": "Immm", "property": "electric field gradients and quadrupole couplings", "method": {"name": "r²SCAN", "program": "dft", "known_error": "In our tests on 74 crystals, 83 quadrupole couplings of various elements lay typically 10% from the measured ones, and within 25% four times in five, though small ones can be far off."}, "notes": ["The gradients are for atoms at rest. Vzz is the tensor's principal value of largest size. A coupling is the size of eQVzz/h, for the isotope's tabulated quadrupole moment Q (Stone, IAEA, INDC(NDS)-0833, 2021). A site's number counts its element's sites in the structure's order."], "caution": "Some of these results are doubtful; see the notes after them.", "values": {"sites": {"Ca": {"Vzz_1e21_V_per_m2": -0.49, "asymmetry": 0.76, "isotope": "43Ca", "quadrupole_coupling_size_MHz": 0.482, "highest_NQR_line_MHz": 0.097}, "La": {"Vzz_1e21_V_per_m2": -6.8, "asymmetry": 0.14, "Vzz_axis": "along a", "isotope": "139La", "quadrupole_coupling_size_MHz": 33.9, "highest_NQR_line_MHz": 7.25}, "Ge1": {"Vzz_1e21_V_per_m2": -11.1, "asymmetry": 0.04, "isotope": "73Ge", "quadrupole_coupling_size_MHz": 52.5, "highest_NQR_line_MHz": 8.75}, "Ge2": {"Vzz_1e21_V_per_m2": -12.4, "asymmetry": 0.4, "isotope": "73Ge", "quadrupole_coupling_size_MHz": 58.6, "highest_NQR_line_MHz": 9.63}}}, "structure": {"cell": {"a": 4.041, "b": 4.512, "c": 18.556}, "sites": [["Ca", "4i", 0, 0, 0.1825], ["La", "2b", 0, 0.5, 0.5], ["Ge", "4i", 0, 0, 0.3481], ["Ge", "4j", 0.5, 0, 0.4307]], "relaxed_in": "r²SCAN", "starting_structure": "a calculated one from the Alexandria database"}, "ground_state": {"method": "r²SCAN", "program": "dft", "energy_above_hull_meV_per_atom": 36, "magnetic_order": "none"}, "notes_on_the_results": {"notes": ["At Ca, Ge1 and Ge2, a coarser mesh of k-points may change the gradient by up to a quarter, or by 0.04 × 10²¹ V/m² where it is small."]}, "run_times": {"this_property": ["r²SCAN single point with electric field gradients, 2 runs (7 atoms): 13 s (1,296 k-points) and 17 s (2,700 k-points) on 16 vCPUs (AMD EPYC)."]}}